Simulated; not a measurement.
{"formula": "Ti6WCo5", "space_group": "Cmmm", "property": "magnetic ground state among collinear orders", "method": {"name": "r²SCAN", "program": "dft", "known_error": "On metals of V to Ni other than oxides and halides in our tests, it told rightly whether a magnet has a net moment or is an antiferromagnet in 82 of 96, made strong magnets' net moments 14% too large on average, and gave moments to 13 of 22 that have no magnetic order. Its competing phases and elements may have used any of our builds. Put on one zero, their energies agreed within 0.13 meV per atom in nine of ten, but about one magnetic run in fifty ended in another state."}, "notes": ["The moments are spins alone, and a site's is that within a sphere whose radius is about 0.4 of its atom's shortest bond.", "A label such as Ti1 counts that element's sites, in the structure's order.", "The values with spin–orbit coupling rest on a further run, with no atom moved and the spins started along c. All the others leave it out.", "The polarisation is averaged over about 0.1 eV.", "Moments that are too large can reverse the polarisation's sign, as they do in iron.", "r²SCAN puts the magnetic metals Cr, Fe and Co too low in energy beside many of their compounds, so one that has been made can seem unstable, most of all where that element is among its competing phases.", "In our tests r²SCAN made most magnetic metals' net moments too large, a few by over half. A weak moment can be several times too large, and even a large one may not be real."], "caution": "Some of these results are doubtful; see the notes after them.", "values": {"magnetic_order": "ferromagnetic", "kind_of_order_is_decided_in_this_method": true, "net_moment_μB_per_formula_unit": 3.09, "magnetisation_T": 0.22, "site_moments_μB": {"Ti1": -0.29, "Ti2": -0.34, "W": 0.05, "Co1": 1.27, "Co2": 1.3, "Co3": 1.34}, "spin_polarisation_at_fermi_level_percent": 61, "with_spin_orbit": {"sizes_of_spin_moments_μB": {"Ti": 0.34, "Co": 1.3}, "net_spin_moment_μB_per_formula_unit": 2.87}, "without_it_on_the_same_k_points": {"sizes_of_spin_moments_μB": {"Ti": 0.34, "Co": 1.3}, "net_spin_moment_μB_per_formula_unit": 2.83}, "list_of_orders": [{"order": "parallel spins", "energy_meV_per_magnetic_atom": 0}, {"order": "spins opposed in none of the Co2–Co2 pairs at 2.98 Å, half of the Co2–Co3 pairs at 3.02 Å and none of the Co1–Co3 pairs at 4.26 Å", "energy_meV_per_magnetic_atom": 46}, {"order": "spins opposed in all of the Co2–Co2 pairs at 2.98 Å, none of the Co2–Co3 pairs at 3.02 Å and all of the Co1–Co3 pairs at 4.26 Å", "energy_meV_per_magnetic_atom": 53}]}, "structure": {"cell": {"a": 4.275, "b": 12.798, "c": 6.036}, "sites": [["Ti", "4k", 0, 0, 0.2542], ["Ti", "8n", 0, 0.3318, 0.2515], ["W", "2b", 0.5, 0, 0], ["Co", "2c", 0.5, 0, 0.5], ["Co", "4i", 0, 0.1689, 0], ["Co", "4j", 0, 0.1672, 0.5]], "relaxed_in": "r²SCAN", "starting_structure": "a guess, made by putting other elements into a known structure and scaling its cell"}, "ground_state": {"method": "r²SCAN", "program": "dft", "energy_above_hull_meV_per_atom": 34}, "notes_on_the_results": {"notes": ["By their coarse meshes of k-points, the list's energies can be several meV off.", "The opposed moments on Ti are too small to count in the order's name, and over 0.5 μB they would make it ferrimagnetic.", "This is the lowest state found from 29 collinear starts. The list's distances and energies, per Co, are from rougher runs with fewer k-points, on the structure relaxed from parallel spins. With the two compared states relaxed and with the full k-points, the best other state lies 44 meV per Co higher. The list leaves out further states, from +61 up."]}}